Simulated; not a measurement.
{"formula": "VTe4O12", "space_group": "P1", "property": "effective masses", "method": {"name": "r²SCAN without spin–orbit coupling or phonons, as the bare bands' conductivity masses, averaged over each edge's carriers at 300 K", "program": "The DFT code and BoltzTraP2 26.3.1", "known_error": "We have no test on magnets or on bands as narrow as its holes', whose masses depend strongly on the functional, and whose real carriers often hop as small polarons."}, "notes": ["A carrier's mass is the harmonic mean over directions.", "The distance to the next band is the least at one k-point, among the states within 0.1 eV of the edge.", "The moments are held in their order, which a real crystal may have lost at 300 K. Another order, even of nearly the same energy, can halve or double a heavy mass.", "Values are capped at 50 mₑ. A heavier mass is only rough, and the interpolation's noise can make it far too light.", "The remaining notes are on the crystal's structure and ground state.", "r²SCAN can choose the wrong magnetic order, or give one to a crystal that really has none."], "caution": "Some of these results are doubtful; see the notes after them.", "values": {"electron_mass_mₑ": 2.7, "electron_masses_by_direction_mₑ": {"at 3° from the normal to the bc plane": 1.2, "at 4° from the normal to the ac plane": 5.3, "at 4° from c": 9.4}, "electron_density_of_states_mass_mₑ": 2.5, "effective_density_of_conduction_states_at_300_K_per_cm3": 9.8e+19, "distance_to_the_next_conduction_band_of_its_spin_eV": 0.32, "hole_mass_mₑ": "over 50", "hole_masses_by_direction_mₑ": {"at 3° from the normal to the ac plane": "over 50", "at 5° from [10−1]": "over 50", "at 22° from [101]": "over 50"}, "hole_density_of_states_mass_mₑ": 21, "effective_density_of_valence_states_at_300_K_per_cm3": 2.4e+21, "distance_to_the_next_valence_band_of_its_spin_eV": 0.81}, "structure": {"cell": {"a": 5.029, "b": 5.789, "c": 8.09, "alpha": 77.93, "beta": 89.1, "gamma": 88.07}, "sites": [["V", "1a", 0.001, 0.0076, -0.0023], ["Te", "1a", 0.035, 0.3135, 0.6643], ["Te", "1a", 0.065, 0.4005, 0.2233], ["Te", "1a", 0.5016, 0.8499, 0.2148], ["Te", "1a", 0.4972, 0.7753, 0.6625], ["O", "1a", 0.1363, 0.2911, 0.9004], ["O", "1a", 0.1891, 0.0296, 0.2448], ["O", "1a", 0.1837, 0.6293, 0.6065], ["O", "1a", 0.3095, 0.8229, 0.0106], ["O", "1a", 0.322, 0.1381, 0.5961], ["O", "1a", 0.3636, 0.5389, 0.3091], ["O", "1a", 0.6392, 0.8539, 0.4345], ["O", "1a", 0.6993, 0.1201, 0.1062], ["O", "1a", 0.7066, 0.4679, 0.7091], ["O", "1a", 0.8156, 0.6999, 0.1389], ["O", "1a", 0.8848, 0.0052, 0.7862], ["O", "1a", 0.888, 0.3413, 0.4339]], "relaxed_in": "r²SCAN", "starting_structure": "a calculated one from the Alexandria database"}, "ground_state": {"method": "r²SCAN", "program": "dft", "energy_above_hull_meV_per_atom": 120, "magnetic_order": "antiferromagnetic", "kind_of_order_is_decided_in_this_method": false}, "notes_on_the_results": {"notes": ["Holes: 64 mₑ at 3° from the normal to the ac plane, 150 at 5° from [10−1] and 230 at 22° from [101], with a harmonic mean of 110. Their density-of-states mass, with all bands and valleys, is 21.0 mₑ. At the edge's own wavevector, the next band of its spin lies 0.99 eV lower. Among the states within 0.1 eV of the edge, that vertical distance falls to about 0.81 eV.", "The gap of these bands, 0.97 eV, is well under HSE06's, 2.58, but HSE06 can overstate the gaps of such compounds, so either may be the nearer.", "The magnetic cell is twice as large as the crystal's primitive cell. That folds the bands, so the next band can be the same one, brought from another wavevector.", "The remaining notes are on the crystal's structure and ground state.", "The magnetic order is undecided, since the lowest states are too close to rank with confidence.", "The gap depends on the order: in r²SCAN and on the same k-points, another state, with a net moment of 1.0 μB per formula unit, has a gap that is 0.12 eV narrower.", "Without a U, the gap in r²SCAN of a compound with moments on an open d shell can be several times too narrow."]}, "run_times": {"this_property": ["r²SCAN single point with band energies, 6 runs (34 atoms, 96 k-points, spin-polarised): from 44 s (bands at 7 k-points) to 7.7 min (bands at 320 k-points) on 16 vCPUs, summing to 19 min.", "BoltzTraP2, band interpolation and Boltzmann transport (34 atoms, 6 bands, 216 irreducible k-points): 4 s on 4 vCPUs (AMD EPYC).", "Together these used 5.0 vCPU-hours."]}}